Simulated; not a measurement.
{"formula": "Mg2AgGe2", "space_group": "P4/mbm", "property": "relaxed structure and formation energy", "method": {"name": "r²SCAN", "program": "dft", "known_error": "On alloys and other crystals with few anions or none in our tests, it missed measured formation enthalpies by 0.05 eV per atom and volumes by 1.5% on average. Its competing phases and elements may have used any of our builds. Put on one zero, their energies agreed within 0.13 meV per atom in nine of ten, but about one magnetic run in fifty ended in another state."}, "notes": ["A learned potential took the relaxation's first steps, and DFT finished it. No distortion of lower symmetry was looked for, except any that an order of spins or orbitals brings, so the crystal may be unstable against one.", "The hull is built from a list of measured and predicted phases of these elements, in the same method. Most of those were relaxed by a learned potential and then loosely by DFT, which in a few left the potential's cell as it was.", "In our tests the cohesive energies of 22 transition metals missed by 0.4 eV per atom on average, and a compound carries its elements' errors in proportion.", "The states at the Fermi level are averaged over about 0.1 eV.", "The formation energy is relative to hcp Mg, fcc Ag and diamond Ge.", "Our list of phases has no other structure of this formula, so none was compared."], "structure": {"cell": {"a": 6.913, "c": 4.001}, "sites": [["Mg", "4g", 0.175, 0.675, 0], ["Ag", "2b", 0, 0, 0.5], ["Ge", "4h", 0.3726, 0.8726, 0.5]], "relaxed_in": "r²SCAN", "before_relaxation": {"source": "a calculated one from the Alexandria database", "space_group": "P4/mbm", "cell": {"a": 6.921, "c": 4.102}, "sites": [["Mg", "4g", 0.1734, 0.6734, 0], ["Ag", "2b", 0, 0, 0.5], ["Ge", "4h", 0.37, 0.87, 0.5]]}}, "values": {"formation_energy_eV_per_atom": -0.081, "energy_above_hull_meV_per_atom": 130, "cohesive_energy_eV_per_atom": 2.89, "band_gap_eV": 0.0, "states_at_fermi_level_per_eV_per_atom": 0.29, "unenhanced_sommerfeld_coefficient_mJ_per_K2_per_mol_of_atoms": 0.67, "density_g_per_cm3": 5.24, "volume_Å3_per_atom": 19.12, "magnetic_order": "none", "dimensions_of_bonding": 3, "is_polar": false, "nearest_neighbours_Å": {"Ge–Ge": 2.49, "Ag–Ge": 2.72, "Mg–Ge": 2.78}, "neighbours": {"Mg": "6 Ge (2 at 2.78 and 4 at 2.91 Å) and 4 Ag at 3.24 Å", "Ag": "4 Ge at 2.72 Å and 8 Mg at 3.24 Å", "Ge": "1 Ge at 2.49 Å, 2 Ag at 2.72 Å and 6 Mg (2 at 2.78 and 4 at 2.91 Å)"}, "shortest_distances_of_other_pairs_Å": {"Mg–Mg": 3.42}, "lowest_mixture_of_other_formulas": [{"formula": "Mg2Ge", "space_group": "Fm-3m", "share_of_atoms": 0.6, "formation_energy_eV_per_atom": -0.351, "structure_is_from": "the Materials Project"}, {"formula": "Ag", "share_of_atoms": 0.2}, {"formula": "Ge", "share_of_atoms": 0.2}], "energy_above_that_mixture_meV_per_atom": 130}, "notes_on_the_results": {"notes": ["No moments survive from a start with parallel spins."]}, "run_times": {"relaxation_and_ground_state": ["The learned potential PET-MAD, first guess at the structure, which DFT may not use (10 atoms): 16 s on 4 vCPUs (AMD EPYC).", "r²SCAN single point, 4 runs (10 atoms): from 6 s (160 k-points, light settings) to 12 s (448 k-points) on 4 vCPUs (AMD EPYC), summing to 38 s.", "r²SCAN relaxation (10 atoms, 192 k-points, 7 steps): 16 s on 4 vCPUs (AMD EPYC).", "r²SCAN relaxation (10 atoms, 448 k-points, 6 steps): 19 s on 16 vCPUs (AMD EPYC).", "r²SCAN single point with band energies (10 atoms, 224 k-points, bands at 138 k-points): 8 s on 16 vCPUs (AMD EPYC).", "Together these used 12 vCPU-minutes."]}}